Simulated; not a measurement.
{"formula": "Sr2CuZnGa2", "space_group": "Ibam", "property": "plasma frequency and Fermi velocity", "method": {"name": "r²SCAN", "program": "The DFT code and BoltzTraP2 26.3.1", "known_error": "In our tests on 28 metals, its plasma frequencies missed the measured ones by 13% in the median and were mostly too high, most of all in the magnets Fe and FeSn, at 1.7 and 2.6 times the measured."}, "notes": ["BoltzTraP2 interpolated the bands from 2293 irreducible k-points. The sums over the Fermi surface are at 300 K, without spin–orbit coupling. The plasma frequency is Drude's, unscreened. All electrons are taken to have one mean free path λ, which isn't calculated. Correlations that make electrons heavier are left out."], "values": {"plasma_frequency_eV": 3.72, "rms_fermi_velocity_1e5_m_per_s": 5.05, "resistivity_times_mean_free_path_1e-16_ohm_m2": 18.9, "lowest_plasma_frequency_eV": 1.51, "highest_plasma_frequency_eV": 4.55, "resistivity_times_mean_free_path_along_best_axis_1e-16_ohm_m2": 12.8, "resistivity_times_mean_free_path_along_worst_axis_1e-16_ohm_m2": 99.0}, "structure": {"cell": {"a": 6.279, "b": 14.518, "c": 6.272}, "sites": [["Sr", "8j", 0.2482, 0.3393, 0], ["Cu", "4a", 0, 0, 0.25], ["Zn", "4b", 0.5, 0, 0.25], ["Ga", "8j", 0.2397, 0.0908, 0]], "relaxed_in": "r²SCAN", "starting_structure": "a calculated one from the Alexandria database"}, "ground_state": {"method": "r²SCAN", "program": "dft", "energy_above_hull_meV_per_atom": 47, "magnetic_order": "none"}, "notes_on_the_results": {"notes": ["The plasma frequency is 4.55 eV along a, 4.30 along c and 1.51 along b, with a root mean square of 3.72. On their own k-mesh, these sums have 0.50 states per eV and atom at the Fermi level.", "The resistivity times λ is 12.8 × 10⁻¹⁶ Ω m² along a, 14.2 along c and 99.0 along b, with a harmonic mean of 18.9."]}, "run_times": {"this_property": ["r²SCAN single point with band energies, 10 runs (12 atoms, 160 k-points): from 14 s (bands at 54 k-points) to 57 s (bands at 1,146 k-points) on 16 vCPUs (AMD EPYC), summing to 6.0 min.", "BoltzTraP2, band interpolation and Boltzmann transport, 5 runs (12 atoms): from 3 s (8 bands, 54 irreducible k-points) to 47 s (8 bands, 2,293 irreducible k-points) on 4 vCPUs (AMD EPYC), summing to 66 s.", "Together these used 1.7 vCPU-hours."]}}